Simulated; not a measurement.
{"formula": "SrBi2Ta2O9", "space_group": "I4/mmm", "property": "band gap", "method": {"name": "HSE06, without phonons or spin–orbit coupling, but for the values that name the coupling", "program": "dft", "known_error": "In our tests on 25 oxides of early transition metals to which it gave 2 to 4 eV, HSE06 missed the measured gap, mostly an edge of absorption, by 0.4 eV on average, and was usually too wide."}, "notes": ["The change that spin–orbit coupling makes to the gap is from HSE06 made self-consistent with it.", "Coordinates of k are in the reciprocal axes of the conventional cell.", "The remaining notes are on the crystal's structure and ground state.", "A real form can lie above another if it is made at high pressure or temperature. DFT can also misrank two forms, as r²SCAN puts rutile above anatase, and hcp Co above bcc."], "structure": {"cell": {"a": 3.905, "c": 24.673}, "sites": [["Sr", "2a", 0, 0, 0], ["Bi", "4e", 0, 0, 0.2005], ["Ta", "4e", 0, 0, 0.4138], ["O", "2b", 0, 0, 0.5], ["O", "4d", 0, 0.5, 0.25], ["O", "4e", 0, 0, 0.3377], ["O", "8g", 0, 0.5, 0.0774]], "relaxed_in": "r²SCAN", "starting_structure": "a calculated one from the Materials Project"}, "values": {"band_gap_eV": 3.59, "gap_type": "indirect", "valence_top_at": "zone-boundary point k = (0.5, 0.5, 0)", "conduction_bottom_at": "Γ", "least_direct_gap_eV": 4.12, "least_direct_gap_at": "Γ", "band_gap_with_spin_orbit_eV": 3.16, "least_direct_gap_with_spin_orbit_eV": 3.56}, "measured": ["Measured on SrBi2Ta2O9 (Cmc21): band gap 3.94 eV (photoconductivity)."], "ground_state": {"method": "r²SCAN", "program": "dft", "energy_above_hull_meV_per_atom": 21, "band_gap_eV": 2.7, "band_gap_with_spin_orbit_eV": 2.27, "magnetic_order": "none"}, "notes_on_the_results": {"notes": ["The remaining notes are on the crystal's structure and ground state.", "The crystal lies 21 meV per atom above another structure of this formula, a measured one (COD 1525918) in space group Cmc2_1."]}, "run_times": {"this_property": ["HSE06 single point with band energies, 2 runs (14 atoms): 7 s (25 k-points, bands at 2 k-points) and 13 s (49 k-points, bands at 4 k-points) on 16 vCPUs (AMD EPYC).", "HSE06+SOC single point with band energies (14 atoms, 25 k-points, bands at 2 k-points): 80 s on 16 vCPUs (Intel Xeon).", "Together these used 27 vCPU-minutes."]}}